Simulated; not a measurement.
{"formula": "CsCdAmTe3", "space_group": "Cmcm", "property": "plasma frequency and Fermi velocity", "method": {"name": "r²SCAN+rVV10", "program": "The DFT code and BoltzTraP2 26.3.1", "known_error": "In our tests on 28 metals, its plasma frequencies missed the measured ones by 13% in the median and were mostly too high, most of all in the magnets Fe and FeSn, at 1.7 and 2.6 times the measured."}, "notes": ["BoltzTraP2 interpolated the bands from 238 irreducible k-points. The sums over the Fermi surface are at 300 K, without spin–orbit coupling. The plasma frequency is Drude's, unscreened. All electrons are taken to have one mean free path λ, which isn't calculated. Correlations that make electrons heavier are left out.", "In reality an actinide's 5f bands are much changed by spin–orbit coupling and by correlation, which are left out, so these figures are only a rough guide wherever those bands reach the Fermi level.", "These are the figures of the magnetic order that is given, and can change much with that order.", "The remaining notes are on the crystal's structure and ground state.", "Nearly all the compounds of Am from which the hull is built are copies of like elements' compounds, so a missing competing phase is likelier than usual.", "A partly filled 5f shell has several states in r²SCAN, and a calculation can end in one that is up to 0.1 eV per atom above the lowest, with another gap and another ranking of the magnetic orders. In our tests, r²SCAN's volumes for metals with moments on americium ran from 4 to 15% too large. In our tests against measurement, r²SCAN bound trivalent americium too weakly, by about 0.8 eV for each Am atom, and tetravalent by 0.4. So it can make americium divalent where it really isn't.", "The ground state's moments on americium are the spins alone, without the orbital moments that spin–orbit coupling brings. In trivalent americium, the usual kind, the orbital moment cancels the spin, so americium may really have no moment.", "DFT can miss strong correlation in the 5f bands of americium, so the real states at the Fermi level may be quite different.", "r²SCAN+rVV10 can give a metal moments that are too large, or that the real one lacks, and can choose the wrong order."], "caution": "The crystal's structure or ground state is in some doubt; see the notes after the results.", "structure": {"cell": {"a": 4.573, "b": 16.602, "c": 11.96}, "sites": [["Cs", "4c", 0, 0.2528, 0.25], ["Cd", "4c", 0, 0.5397, 0.25], ["Am", "4a", 0, 0, 0], ["Te", "4c", 0, 0.9351, 0.25], ["Te", "8f", 0, 0.3734, 0.549]], "relaxed_in": "r²SCAN+rVV10", "starting_structure": "a guess, made by putting other elements into another crystal's structure, with its cell estimated from like compounds, by learned potentials and a fit to DFT's volumes"}, "values": {"plasma_frequency_eV": 1.33, "rms_fermi_velocity_1e5_m_per_s": 2.42, "resistivity_times_mean_free_path_1e-16_ohm_m2": 73.3, "lowest_plasma_frequency_eV": 0.41, "highest_plasma_frequency_eV": 2.03, "resistivity_times_mean_free_path_along_best_axis_1e-16_ohm_m2": 33.4, "resistivity_times_mean_free_path_along_worst_axis_1e-16_ohm_m2": 547, "spin_polarisation_of_current_percent": 100}, "ground_state": {"method": "r²SCAN+rVV10", "program": "dft", "energy_above_hull_meV_per_atom": 2, "magnetic_order": "ferromagnetic", "kind_of_order_is_decided_in_this_method": false}, "notes_on_the_results": {"notes": ["The plasma frequency is 2.03 eV along a, 1.01 along c and 0.41 along b, with a root mean square of 1.33.", "The resistivity times λ is 33.4 × 10⁻¹⁶ Ω m² along a, 109 along c and 547 along b, with a harmonic mean of 73.3.", "The mean plasma frequency is 1.33 eV for the majority spin and 0.00 eV for the minority spin, which add in squares. In these sums the two spins have 0.43 and 0.00 states per eV and atom. With one relaxation time, the current's spin polarisation is 100%, in favour of the majority spin.", "The remaining notes are on the crystal's structure and ground state.", "The magnetic order is undecided, since the lowest states are too close to rank with confidence."]}, "run_times": {"this_property": ["r²SCAN+rVV10 single point with band energies, 5 runs (12 atoms, 240 k-points, spin-polarised): from 1.7 min (bands at 96 k-points) to 4.0 min (bands at 320 k-points) on 16 vCPUs (Intel Xeon), summing to 15 min.", "BoltzTraP2, band interpolation and Boltzmann transport, 3 runs (12 atoms, 8 bands): from 3 s (42 irreducible k-points) to 3 s (238 irreducible k-points) on 4 vCPUs (Intel Xeon), summing to 9 s.", "Together these used 4.0 vCPU-hours."]}}